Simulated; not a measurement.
{"formula": "Fe3V2W(PO4)6", "space_group": "R3", "property": "electric field gradients and quadrupole couplings", "method": {"name": "r²SCAN+U (U = 2.5 eV on Fe, 1 eV on V and 3 eV on W)", "program": "dft", "known_error": "In our tests on 74 crystals, none a known magnet or with a U, 83 quadrupole couplings lay typically 10% from the measured ones, but small ones can be far off, and in four salts with nearly degenerate d orbitals Fe's Mössbauer splittings were mostly 1.6 to 3 times too large."}, "notes": ["The gradients are for atoms at rest. Vzz is the tensor's principal value of largest size. A coupling is the size of eQVzz/h, for the isotope's tabulated quadrupole moment Q (Stone, IAEA, INDC(NDS)-0833, 2021). A site's number counts its element's sites in the structure's order.", "Spin–orbit coupling is left out, which can move the gradients at and beside W. In our tests it moved some heavy elements' by next to nothing, and Bi's in Bi₂Se₃ by over half.", "We haven't compared a gradient at W with measurement, so the known error doesn't cover it.", "The gradients are those of the magnetic state, whose order, uneven filling of the orbitals or slight distortion can give a site a gradient or an asymmetry that the structure's symmetry forbids. Where it makes a site's atoms differ, the largest is given. An NQR line leaves out the hyperfine field of that order, which would split it.", "The remaining notes are on the crystal's structure and ground state.", "The gap in r²SCAN+U may be too narrow, but a U on Mo or W can also open a gap in a crystal that is really a metal.", "The magnetic orders were compared without spin–orbit coupling, which is strong on W, and can change which is lowest.", "r²SCAN+U can choose the wrong magnetic order, or give one to a crystal that really has none."], "caution": "The crystal's structure or ground state is in some doubt; see the notes after the results.", "values": {"sites": {"Fe1": {"Vzz_1e21_V_per_m2": 1.14, "asymmetry": 0.0}, "Fe2": {"Vzz_1e21_V_per_m2": 0.017, "asymmetry": 0.0}, "Fe3": {"Vzz_1e21_V_per_m2": 0.082, "asymmetry": 0.0}, "V1": {"Vzz_1e21_V_per_m2": -0.51, "asymmetry": 0.0, "Vzz_axis": "along c", "isotope": "51V", "quadrupole_coupling_size_MHz": 0.64, "highest_NQR_line_MHz": 0.137}, "V2": {"Vzz_1e21_V_per_m2": -0.82, "asymmetry": 0.0, "Vzz_axis": "along c", "isotope": "51V", "quadrupole_coupling_size_MHz": 1.03, "highest_NQR_line_MHz": 0.222}, "W": {"Vzz_1e21_V_per_m2": -34.0, "asymmetry": 0.0}, "P1": {"Vzz_1e21_V_per_m2": 3.32, "asymmetry": 0.34}, "P2": {"Vzz_1e21_V_per_m2": 3.72, "asymmetry": 0.47}, "O1": {"Vzz_1e21_V_per_m2": 10.5, "asymmetry": 0.29, "isotope": "17O", "quadrupole_coupling_size_MHz": 6.51, "highest_NQR_line_MHz": 1.92}, "O2": {"Vzz_1e21_V_per_m2": 9.44, "asymmetry": 0.57, "isotope": "17O", "quadrupole_coupling_size_MHz": 5.84, "highest_NQR_line_MHz": 1.66}, "O3": {"Vzz_1e21_V_per_m2": 9.6, "asymmetry": 0.64, "isotope": "17O", "quadrupole_coupling_size_MHz": 5.94, "highest_NQR_line_MHz": 1.67}, "O4": {"Vzz_1e21_V_per_m2": 10.2, "asymmetry": 0.11, "isotope": "17O", "quadrupole_coupling_size_MHz": 6.34, "highest_NQR_line_MHz": 1.9}, "O5": {"Vzz_1e21_V_per_m2": 9.88, "asymmetry": 0.11, "isotope": "17O", "quadrupole_coupling_size_MHz": 6.11, "highest_NQR_line_MHz": 1.83}, "O6": {"Vzz_1e21_V_per_m2": 10.1, "asymmetry": 0.17, "isotope": "17O", "quadrupole_coupling_size_MHz": 6.26, "highest_NQR_line_MHz": 1.87}, "O7": {"Vzz_1e21_V_per_m2": 9.83, "asymmetry": 0.63, "isotope": "17O", "quadrupole_coupling_size_MHz": 6.08, "highest_NQR_line_MHz": 1.71}, "O8": {"Vzz_1e21_V_per_m2": 9.58, "asymmetry": 0.54, "isotope": "17O", "quadrupole_coupling_size_MHz": 5.93, "highest_NQR_line_MHz": 1.69}}}, "structure": {"cell": {"a": 8.618, "c": 20.6}, "sites": [["Fe", "3a", 0, 0, 0], ["Fe", "3a", 0, 0, 0.2128], ["Fe", "3a", 0, 0, 0.4996], ["V", "3a", 0, 0, 0.3567], ["V", "3a", 0, 0, 0.8572], ["W", "3a", 0, 0, 0.7128], ["P", "9b", 0.005, 0.7113, 0.1054], ["P", "9b", 0.0365, 0.3689, 0.271], ["O", "9b", 0.0095, 0.198, 0.667], ["O", "9b", 0.0134, 0.8318, 0.7772], ["O", "9b", 0.0203, 0.1856, 0.2824], ["O", "9b", 0.1366, 0.668, 0.8338], ["O", "9b", 0.1413, 0.6741, 0.711], ["O", "9b", 0.1439, 0.4665, 0.2123], ["O", "9b", 0.1665, 0.4827, 0.5982], ["O", "9b", 0.1673, 0.6843, 0.0983]], "relaxed_in": "r²SCAN+U (U = 2.5 eV on Fe, 1 eV on V and 3 eV on W)", "starting_structure": "a calculated one from the Alexandria database"}, "ground_state": {"method": "r²SCAN+U", "program": "dft", "energy_above_hull_meV_per_atom": 61, "magnetic_order": "ferrimagnetic"}, "notes_on_the_results": {"notes": ["By Löwdin's projections, V1's d orbitals hold 3.42 electrons, and dxy + dx²−y² − (dxz + dyz)/2 − dz² is +0.16, with z along the axis of Vzz; V2's d orbitals hold 3.44 electrons, and dxy + dx²−y² − (dxz + dyz)/2 − dz² is +0.14, with z along the axis of Vzz. These counts move charge from anions to cations, so they compare only between sites with like neighbours, and to about 0.03 electron. A positive imbalance makes Vzz more positive, but uneven p orbitals, which aren't counted, often outweigh it.", "The remaining notes are on the crystal's structure and ground state.", "The electrons with a U may settle in several states, and this is the lowest that a search found in this cell.", "The ground state's band edges weren't searched for again with spin–orbit coupling, so its gap with that may be too wide."]}, "run_times": {"this_property": ["r²SCAN+U single point with electric field gradients (36 atoms, 98 k-points, spin-polarised): 74 s on 16 vCPUs (AMD EPYC).", "r²SCAN+U single point (36 atoms, 98 k-points, spin-polarised): 2.3 min on 16 vCPUs (AMD EPYC).", "Together these used 57 vCPU-minutes."]}}